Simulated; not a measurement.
{"formula": "LaTe", "space_group": "Fm-3m", "property": "the elastic constants, and the bulk, shear and Young's moduli", "method": {"name": "small strains, starting from the crystal as relaxed in r²SCAN+D4", "program": "our DFT code", "run_in": "r²SCAN+D4", "as_run": ["Our DFT code strained the relaxed crystal, in r²SCAN+D4."], "in_general": "The cell is strained slightly along each independent direction, its atoms are relaxed, and the elastic constants are read from the stresses, in the ground state's own method and magnetic order. The moduli are Hill's means for a dense polycrystal at 0 K. They say how a perfect crystal gives at first, and nothing of when it yields or breaks. Our DFT code, VASP or ABINIT gives the forces and stresses, and our own scripts fit the constants to them. Outside our DFT code they also relax the atoms, and they correct VASP's stress for its cutoff."}, "notes": ["Our DFT code strained the relaxed crystal, in r²SCAN+D4."], "caution": "Some of these results are doubtful; see the notes after them.", "structure": {"cell": {"a": 6.473}, "sites": [["La", "4a", 0, 0, 0], ["Te", "4b", 0.5, 0.5, 0.5]], "relaxed_in": "r²SCAN+D4", "starting_structure": "a measured one from the Crystallography Open Database"}, "values": {"bulk_modulus_in_GPa": 60, "shear_modulus_in_GPa": 24, "Young's_modulus_in_GPa": 63}, "notes_on_the_results": {"notes": ["Elastic constants in GPa (atoms relaxed under strains of about 2%): C₁₁ = 151, C₁₂ = 14.1, C₄₄ = 9.5.", "A polycrystal, by Hill's mean: bulk modulus 59.6 GPa, shear modulus 23.7 GPa, Young's modulus 62.9 GPa, Poisson's ratio 0.32. The crystal is so anisotropic that the mean is only a rough guide, since Reuss's and Voigt's bounds put the shear modulus between 14.5 and 33.0 GPa.", "A scan of these strained cells with the program dftd4 found no sharp step in D4."]}, "run_times": {"this_calculation": ["Our DFT code, r²SCAN+D4 relaxation in a fixed cell for the elastic constants, 2 runs (2 atoms, 18×18×18 k-mesh, 1 step): 9 to 24 s each on 16 vCPUs.", "Our DFT code, r²SCAN+D4 relaxation in a fixed cell for the elastic constants (2 atoms, 18×18×18 k-mesh, 1 step): 8 s on 4 vCPUs (Intel Xeon).", "dftd4, D4 dispersion coefficients under strain (2 atoms): 1 s on 4 vCPUs (AMD EPYC).", "Together these used 9.4 vCPU-minutes."]}}